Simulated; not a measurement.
{"formula": "Bi2CdHfO6", "space_group": "R3", "property": "effective masses", "method": {"name": "r²SCAN without spin–orbit coupling or phonons, as the bare bands' conductivity masses, averaged over each edge's carriers at 300 K", "program": "The DFT code and BoltzTraP2 26.3.1", "known_error": "Without spin–orbit coupling, masses in compounds of Tl, Pb, Bi, Po or At can be far off, and in our tests on two lead chalcogenides were about four times the measured ones or more."}, "notes": ["A carrier's mass is the harmonic mean over directions.", "The distance to the next band is the least at one k-point, among the states within 0.1 eV of the edge.", "Spin–orbit coupling on its heavy atoms can change the masses markedly.", "Coordinates of k are in the reciprocal axes of the conventional cell.", "The remaining notes are on the crystal's structure and ground state.", "With spin–orbit coupling a gap in r²SCAN is usually too narrow, so it needn't be nearer the real one than the gap without."], "structure": {"cell": {"a": 5.886, "c": 14.72}, "sites": [["Bi", "3a", 0, 0, 0], ["Bi", "3a", 0, 0, 0.4991], ["Cd", "3a", 0, 0, 0.2213], ["Hf", "3a", 0, 0, 0.7117], ["O", "9b", 0.0844, 0.3459, 0.7703], ["O", "9b", 0.0867, 0.6987, 0.2749]], "relaxed_in": "r²SCAN", "starting_structure": "a calculated one from the Alexandria database"}, "values": {"electron_mass_mₑ": 0.84, "electron_masses_by_direction_mₑ": {"in the ab plane": 0.99, "along c": 0.64}, "electron_density_of_states_mass_mₑ": 1.9, "effective_density_of_conduction_states_at_300_K_per_cm3": 6.4e+19, "conduction_bottom_at": "zone-boundary point k = (0, 0.5, 1)", "distance_to_the_next_conduction_band_eV": 0.81, "hole_mass_mₑ": 2.8, "hole_masses_by_direction_mₑ": {"in the ab plane": 2.0, "along c": 15}, "hole_density_of_states_mass_mₑ": 15, "effective_density_of_valence_states_at_300_K_per_cm3": 1.4e+21, "valence_top_at": "near k = (0.19, 0.18, 1.4)", "distance_to_the_next_valence_band_eV": 0.04}, "ground_state": {"method": "r²SCAN", "program": "dft", "energy_above_hull_meV_per_atom": 44, "magnetic_order": "none"}, "notes_on_the_results": {"notes": ["The remaining notes are on the crystal's structure and ground state.", "Without spin–orbit coupling, a wide gap in r²SCAN of an oxide of Bi is typically within about 10% of the measured edge of absorption."]}, "run_times": {"this_property": ["r²SCAN single point with band energies, 3 runs (10 atoms, 4×4×4 k-mesh): from 5 s (bands at 1 k-point) to 14 s (bands at 55 k-points) on 4 vCPUs, summing to 27 s.", "r²SCAN single point with band energies, 4 runs (10 atoms, 4×4×4 k-mesh): from 9 s (bands at 287 k-points) to 23 s (bands at 320 k-points) on 16 vCPUs, summing to 76 s.", "BoltzTraP2, band interpolation and Boltzmann transport (10 atoms, 3 bands, 630 irreducible k-points): 41 s on 4 vCPUs (AMD EPYC).", "Together these used 25 vCPU-minutes."]}}